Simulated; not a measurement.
{"formula": "MgCdSe2", "space_group": "P-4m2", "property": "point defect", "of": {"defect": "V on Mg's site"}, "method": {"name": "r²SCAN+rVV10 supercell at one k-point, searched from several starting structures in PBEsol, corrected for its size, and set against HSE06's band edges", "program": "VASP 6.6.1, with our DFT code for the band edges and the permittivity, and pydefect 0.10.1 for the correction", "known_error": "Twenty-nine levels of Ti to Cu, nearly all in tetrahedral semiconductors, were 0.2 eV from measured ones on average, but both in gaps of over 3.5 eV were 0.8 too high; formation energies were 0.5 eV off for Schottky and Frenkel pairs, nearly all in halides, and a like calculation of neutral oxygen vacancies was 0.8 eV off."}, "notes": ["Charges from +3 to −1 were calculated, in a supercell of 48 atoms whose images lie 11.3 Å apart. There, at one k-point, VASP relaxed 23 defect structures with PBEsol, and then, with r²SCAN+rVV10, the best at each charge that the defect held. A relaxation stops, often at its first step in the second functional, once it is predicted to gain under 4 meV more in the first or 8 meV in the second, and that gain is counted. One that runs out of steps may have up to 50 meV left. The size correction (after Kumagai and Oba) uses a static permittivity of 7.9 to 8.1 by axis.", "Where V has a partly filled d or f shell, its levels are less sure, since r²SCAN misplaces such a shell.", "The remaining notes are on the crystal's structure and ground state.", "The gap in r²SCAN+rVV10 is typically 20 to 30% too narrow, by our tests."], "caution": "Some of these results are doubtful; see the notes after them.", "values": {"host_band_gap_eV": 2.49, "stable_charges": [1, 0], "transition_levels": [{"charges": "+1/0", "above_valence_band_eV": 1.73, "below_conduction_band_eV": 0.77}], "formation_energy_with_fermi_level_at_valence_band_top_eV": {"+3": -0.27, "+2": -0.51, "+1": -0.54, "0": 1.19, "-1": 4.44}, "formation_energy_with_fermi_level_in_mid_gap_eV": 0.71, "growth_for_these_energies": {"favours_the_defect": "most", "chemical_potentials_from_elements_at_0_K_eV": {"V": -0.68, "Mg": -1.49}, "in_equilibrium_with": ["the phases into which the crystal would decompose, in its place", "solid CdSe from the Materials Project", "solid VSe from the Materials Project"]}, "unpaired_electrons": {"+1": 2, "0": 3}, "capture_of_a_carrier": {"charge_before": 0, "captures": "hole", "zero_phonon_line_eV": 1.73, "relaxation_energy_eV": 0.44, "mean_phonon_energy_meV": 22, "huang_rhys_factor": 19.6, "classical_barrier_to_nonradiative_capture_eV": 0.95, "emission_peak_if_radiative_eV": 1.29, "emission_width_at_300_K_eV": 0.37}}, "structure": {"cell": {"a": 4.259, "c": 5.991}, "sites": [["Mg", "1a", 0, 0, 0], ["Cd", "1c", 0.5, 0.5, 0.5], ["Se", "2g", 0, 0.5, 0.2388]], "relaxed_in": "r²SCAN+rVV10", "starting_structure": "a calculated one, made by putting other elements into a structure from the Materials Project or the Crystallography Open Database and relaxing it with the learned potential PET-OMat"}, "ground_state": {"method": "r²SCAN+rVV10", "program": "our DFT code", "energy_above_hull_meV_per_atom": 14, "magnetic_order": "none"}, "notes_on_the_results": {"notes": ["Aligned by the mean electrostatic potential, HSE06's valence-band top lies 0.30 eV below r²SCAN+rVV10's, and its conduction-band bottom 0.17 eV above r²SCAN+rVV10's, whose gap is 2.02 eV with the supercell's settings. Unless it is said below, a deep level stays put while those edges move, so its depth changes by that edge's shift.", "At a charge of +1, with two unpaired electrons and 92% of the atoms' spin on one V, it has 4 Se at 2.46 Å, where Mg had 4 Se at 2.57 Å. At a charge of 0, with three unpaired electrons and 95% of the atoms' spin on one V, it has 4 Se at 2.55 Å, where Mg had 4 Se at 2.57 Å.", "These energies put the crystal 14 meV per atom above its competing phases, which is within the functional's error, so the chemical potentials are those at which those phases coexist.", "At a charge of 0 the defect can capture a hole from the valence-band top, which frees 1.73 eV. The atoms then move, by 3.6 amu^½ Å in mass-weighted distance, and give 0.44 eV to phonons, so the emission peaks at 1.29 eV. Of that relaxation, 0.13 eV is the correction for the cell's size, mostly for the ions' polarisation beyond it. The motion and its forces are only those within the cell. By the forces that set off that motion, the phonons' mean energy is 22 meV, and so the Huang–Rhys factor is 20. That makes the band 0.23 eV wide at half its height in the cold, and 0.37 eV at 300 K. The two states' parabolas cross 0.95 eV up, which is the classical barrier to capture without light. Any error in HSE06's gap passes into these energies. Stiff modes rule the phonons' mean energy, so the Huang–Rhys factor is a lower bound. This isn't the light of a transition within V's own d or f shells, which wasn't calculated. In our tests in GaN, this method's emission peaks were 0.15 to 0.9 eV too low.", "With the Fermi level less than 0.54 eV above the valence-band top its energy is below zero, so it would form until it had pushed the Fermi level back.", "The size correction reaches 1.8 eV, so the energy at a charge of +3 is less sure. Only the nearest neighbours are listed, so longer bonds may be left out. HSE06 often makes so wide a gap too narrow, by a few tenths of an eV or, in the widest, by over 2 eV, so levels may lie further from one edge or both than is given, and one just inside the true gap may be missed. The edges' error also passes into the formation energies of charged states, and of those with a shallow or localised carrier."]}, "run_times": {"this_property": ["Our DFT code, r²SCAN single point, 2 runs (4 atoms): 3 s (96 k-points) and 7 s (360 k-points) on 4 vCPUs (Intel Xeon).", "Our DFT code, r²SCAN single point with band energies, 3 runs (4 atoms): from 4 s (96 k-points, bands at 3 k-points) to 7 s (96 k-points, bands at 78 k-points) on 4 vCPUs (Intel Xeon), summing to 16 s.", "Our DFT code, HSE06 single point (4 atoms, 108 k-points): 14 s on 16 vCPUs (Intel Xeon).", "Our DFT code, r²SCAN DFPT Γ-point phonons, permittivity and Born charges with their ground state (4 atoms, 150 k-points, 600-point k-mesh for the field's response in a reduced basis): 3.1 min on 4 vCPUs (Intel Xeon).", "pydefect, finite-size charge corrections, 24 runs: 2 s each on 4 vCPUs, summing to 48 s.", "Its runs, timed or not, include those on the perfect crystal, and any on an element, but not those behind its hull of competing phases."]}}